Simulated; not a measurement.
{"series": "the reactions of one O vacancy (at O270, a vacancy of O) in a stack of amorphous Al₂O₃ on β-Ga₂O₃(-201), by the reagent", "what_changes": "the reagent", "about": "These values are gathered from the members' own records, and the series may have further members that aren't given here. A pair of members is compared in the methods that have both. The methods disagree on it if two put it in opposite orders, each by more than any stated margin, and it's otherwise too close to tell if one is within that margin. Signs are counted likewise. A percentage is null where the mean size is within the margin. Agreement between methods doesn't show that they're right.", "quantities": [{"quantity": "the barrier from the start, in eV", "methods_and_checks": ["Plane-wave PAW DFT, with waves that fade out about a cutoff of 510 eV and end at 561, the one k-point (¼, ¼, ¼) and 0.01 eV of Gaussian smearing. A learned potential proposed each route, and r²SCAN and HSE06 each relaxed its ends and its elastic band, unless a member's note says otherwise. The other hybrids are single points on HSE06's path, and the other functionals on r²SCAN's. Each member has its own lowest route, so the partner atoms can differ, as well as what the series changes. A route has a start and an end. Each is this route's own local minimum, with the reactants or the products side by side, and their lowest form can lie well under it. Against 10 measured activation energies of H₂'s reaction with dangling bonds and of the H's loss, with zero-point terms, HSE06 was 0.35 eV off on average (16% of their size). That missed our marks, but beat predicting no change between like cases. The others' mean misses were: HISS 0.36 eV (17%), r²SCAN 0.39 eV (18%). At the Si and Ge of a channel, its barriers counted from H₂ in the gas were on average 0.33 eV too low (21%), and its energies to free an H atom 0.48 eV too high (18%). Some of the measured barriers count from H₂ dissolved in the oxide, which could move that first error by 0.1 eV (6%) either way. Those are all in Si, SiGe, SiC or SiO₂, and no other material's, passivant's or step's energy was checked. On amorphous Al₂O₃ on β-Ga₂O₃(-201): The Al₂O₃ has partly ordered, following the crystal, with its O in five planes, so it is no true glass, though its band edges are taken as the glass's."], "members": [{"member": "H that leaves", "note": "The step is H in the O vacancy → the vacancy + H on a nearby anion, in a cell of charge +1. In r²SCAN another route's start, with the reactants placed otherwise, lies 0.35 eV under this one's, so the barrier from there is that much higher. The two paths differ in whether Al181–O250 changes, so some of the functionals' spread may come from that.", "HSE06": 2.68, "HISS": 2.91, "r²SCAN": 2.71}, {"member": "a proton that strips its H", "note": "The step is H in the O vacancy + H on a nearby anion → the vacancy + H₂, in a cell of charge +2.", "r²SCAN": 0.3}]}, {"quantity": "the reverse barrier, in eV", "methods_and_checks": ["Plane-wave PAW DFT, with waves that fade out about a cutoff of 510 eV and end at 561, the one k-point (¼, ¼, ¼) and 0.01 eV of Gaussian smearing. A learned potential proposed each route, and r²SCAN and HSE06 each relaxed its ends and its elastic band, unless a member's note says otherwise. The other hybrids are single points on HSE06's path, and the other functionals on r²SCAN's. Each member has its own lowest route, so the partner atoms can differ, as well as what the series changes. A route has a start and an end. Each is this route's own local minimum, with the reactants or the products side by side, and their lowest form can lie well under it. Against 10 measured activation energies of H₂'s reaction with dangling bonds and of the H's loss, with zero-point terms, HSE06 was 0.35 eV off on average (16% of their size). That missed our marks, but beat predicting no change between like cases. The others' mean misses were: HISS 0.36 eV (17%), r²SCAN 0.39 eV (18%). At the Si and Ge of a channel, its barriers counted from H₂ in the gas were on average 0.33 eV too low (21%), and its energies to free an H atom 0.48 eV too high (18%). Some of the measured barriers count from H₂ dissolved in the oxide, which could move that first error by 0.1 eV (6%) either way. Those are all in Si, SiGe, SiC or SiO₂, and no other material's, passivant's or step's energy was checked. On amorphous Al₂O₃ on β-Ga₂O₃(-201): The Al₂O₃ has partly ordered, following the crystal, with its O in five planes, so it is no true glass, though its band edges are taken as the glass's."], "members": [{"member": "H that leaves", "note": "The step is H in the O vacancy → the vacancy + H on a nearby anion, in a cell of charge +1. In r²SCAN another route's start, with the reactants placed otherwise, lies 0.35 eV under this one's, so the barrier from there is that much higher. The two paths differ in whether Al181–O250 changes, so some of the functionals' spread may come from that.", "HSE06": 0.65, "HISS": 0.73, "r²SCAN": 0.51}, {"member": "a proton that strips its H", "note": "The step is H in the O vacancy + H on a nearby anion → the vacancy + H₂, in a cell of charge +2.", "HSE06": 1.24, "HISS": 1.2, "r²SCAN": 1.35}], "agreement": {"margin": 0.05, "all methods": {"on_each_member's_sign": {"agree": 2, "disagree": 0}, "on_each_pair's_order": {"agree": 1, "disagree": 0}}, "HISS against HSE06": {"on_each_member's_sign": {"agree": 2, "disagree": 0}, "on_each_pair's_order": {"agree": 1, "disagree": 0}, "mean_difference": 0.02, "mean_absolute_difference_as_percent_of_the_mean_size": 6.3, "mean_absolute_difference_in_changes_between_members_as_percent_of_their_mean_size": 20.3}, "r²SCAN against HSE06": {"on_each_member's_sign": {"agree": 2, "disagree": 0}, "on_each_pair's_order": {"agree": 1, "disagree": 0}, "mean_difference": -0.015, "mean_absolute_difference_as_percent_of_the_mean_size": 13.2, "mean_absolute_difference_in_changes_between_members_as_percent_of_their_mean_size": 42.4}}}, {"quantity": "the reaction energy, in eV", "methods_and_checks": ["Plane-wave PAW DFT, with waves that fade out about a cutoff of 510 eV and end at 561, the one k-point (¼, ¼, ¼) and 0.01 eV of Gaussian smearing. A learned potential proposed each route, and r²SCAN and HSE06 each relaxed its ends and its elastic band, unless a member's note says otherwise. The other hybrids are single points on HSE06's path, and the other functionals on r²SCAN's. Each member has its own lowest route, so the partner atoms can differ, as well as what the series changes. A route has a start and an end. Each is this route's own local minimum, with the reactants or the products side by side, and their lowest form can lie well under it. Against 10 measured activation energies of H₂'s reaction with dangling bonds and of the H's loss, with zero-point terms, HSE06 was 0.35 eV off on average (16% of their size). That missed our marks, but beat predicting no change between like cases. The others' mean misses were: HISS 0.36 eV (17%), r²SCAN 0.39 eV (18%). At the Si and Ge of a channel, its barriers counted from H₂ in the gas were on average 0.33 eV too low (21%), and its energies to free an H atom 0.48 eV too high (18%). Some of the measured barriers count from H₂ dissolved in the oxide, which could move that first error by 0.1 eV (6%) either way. Those are all in Si, SiGe, SiC or SiO₂, and no other material's, passivant's or step's energy was checked. On amorphous Al₂O₃ on β-Ga₂O₃(-201): The Al₂O₃ has partly ordered, following the crystal, with its O in five planes, so it is no true glass, though its band edges are taken as the glass's."], "members": [{"member": "H that leaves", "note": "The step is H in the O vacancy → the vacancy + H on a nearby anion, in a cell of charge +1. In r²SCAN another route's start, with the reactants placed otherwise, lies 0.35 eV under this one's, so the barrier from there is that much higher. The two paths differ in whether Al181–O250 changes, so some of the functionals' spread may come from that.", "HSE06": 2.03, "HISS": 2.18, "r²SCAN": 2.21}, {"member": "a proton that strips its H", "note": "The step is H in the O vacancy + H on a nearby anion → the vacancy + H₂, in a cell of charge +2.", "HSE06": -0.91, "HISS": -0.92, "r²SCAN": -1.05}], "agreement": {"margin": 0.05, "all methods": {"on_each_member's_sign": {"agree": 2, "disagree": 0}, "on_each_pair's_order": {"agree": 1, "disagree": 0}}, "HISS against HSE06": {"on_each_member's_sign": {"agree": 2, "disagree": 0}, "on_each_pair's_order": {"agree": 1, "disagree": 0}, "mean_difference": 0.07, "mean_absolute_difference_as_percent_of_the_mean_size": 5.4, "mean_absolute_difference_in_changes_between_members_as_percent_of_their_mean_size": 5.4}, "r²SCAN against HSE06": {"on_each_member's_sign": {"agree": 2, "disagree": 0}, "on_each_pair's_order": {"agree": 1, "disagree": 0}, "mean_difference": 0.02, "mean_absolute_difference_as_percent_of_the_mean_size": 10.9, "mean_absolute_difference_in_changes_between_members_as_percent_of_their_mean_size": 10.9}}}]}